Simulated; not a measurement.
{"formula": "ZrPd6Cu5", "space_group": "Cmmm", "property": "plasma frequency and Fermi velocity", "method": {"name": "r²SCAN", "program": "The DFT code and BoltzTraP2 26.3.1", "known_error": "In our tests on 28 metals, its plasma frequencies missed the measured ones by 13% in the median and were mostly too high, most of all in the magnets Fe and FeSn, at 1.7 and 2.6 times the measured."}, "notes": ["BoltzTraP2 interpolated the bands from 1428 irreducible k-points. The sums over the Fermi surface are at 300 K, without spin–orbit coupling. The plasma frequency is Drude's, unscreened. All electrons are taken to have one mean free path λ, which isn't calculated. Correlations that make electrons heavier are left out."], "structure": {"cell": {"a": 4.024, "b": 12.008, "c": 6.951}, "sites": [["Zr", "2a", 0, 0, 0], ["Pd", "4l", 0, 0.5, 0.258], ["Pd", "8n", 0, 0.1687, 0.2575], ["Cu", "2d", 0, 0, 0.5], ["Cu", "4i", 0, 0.3273, 0], ["Cu", "4j", 0, 0.3361, 0.5]], "relaxed_in": "r²SCAN", "starting_structure": "a calculated one from the Alexandria database"}, "values": {"plasma_frequency_eV": 4.47, "rms_fermi_velocity_1e5_m_per_s": 5.62, "resistivity_times_mean_free_path_1e-16_ohm_m2": 15.0, "lowest_plasma_frequency_eV": 3.95, "highest_plasma_frequency_eV": 4.72, "resistivity_times_mean_free_path_along_best_axis_1e-16_ohm_m2": 13.4, "resistivity_times_mean_free_path_along_worst_axis_1e-16_ohm_m2": 18.8}, "ground_state": {"method": "r²SCAN", "program": "dft", "energy_above_hull_meV_per_atom": 28, "magnetic_order": "none"}, "notes_on_the_results": {"notes": ["The plasma frequency is 4.72 eV along c, 4.71 along a and 3.95 along b, with a root mean square of 4.47. On their own k-mesh, these sums have 0.34 states per eV and atom at the Fermi level.", "The resistivity times λ is 13.4 × 10⁻¹⁶ Ω m² along c, 13.8 along a and 18.8 along b, with a harmonic mean of 15.0."]}, "run_times": {"this_property": ["r²SCAN single point with band energies, 8 runs (12 atoms, 300 k-points): from 10 s (bands at 88 k-points) to 32 s (bands at 551 k-points) on 16 vCPUs (AMD EPYC), summing to 2.9 min.", "BoltzTraP2, band interpolation and Boltzmann transport, 4 runs (12 atoms, 6 bands): from 8 s (88 irreducible k-points) to 17 s (1,428 irreducible k-points) on 4 vCPUs (AMD EPYC), summing to 46 s.", "Together these used 49 vCPU-minutes."]}}